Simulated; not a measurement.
{"formula": "VCrFe", "space_group": "P4/nmm", "property": "relaxed structure and formation energy", "method": {"name": "r²SCAN", "program": "dft", "known_error": "On magnetic metals in our tests, it missed measured formation enthalpies by 0.08 eV per atom and volumes by 2% on average. Its competing phases and elements may have used any of our builds. Put on one zero, their energies agreed within 0.13 meV per atom in nine of ten, but about one magnetic run in fifty ended in another state."}, "notes": ["A learned potential took the relaxation's first steps, and DFT finished it. No distortion of lower symmetry was looked for, except any that an order of spins or orbitals brings, so the crystal may be unstable against one.", "The hull is built from a list of measured and predicted phases of these elements, in the same method. Most of those were relaxed by a learned potential and then loosely by DFT, which in a few left the potential's cell as it was.", "In our tests the cohesive energies of 22 transition metals missed by 0.4 eV per atom on average, and a compound carries its elements' errors in proportion.", "The states at the Fermi level are averaged over about 0.1 eV.", "The formation energy is relative to bcc V, antiferromagnetic bcc Cr and ferromagnetic bcc Fe.", "Our list of phases has no other structure of this formula, so none was compared.", "r²SCAN puts the magnetic metals Cr, Fe and Co too low in energy beside many of their compounds, so one that has been made can seem unstable, most of all where that element is among its competing phases. In our tests, the formation energies of CoSb, Co₂P, Zr₂Co, HfCo₂, FeGe, FeSi and Cr₃Si lay about 0.1 to 0.2 eV per atom above measured ones, but those of Pt's alloys with Cr or Fe (CrPt₃, FePt, FePt₃ and Fe₃Pt) lay about as far below.", "r²SCAN can give a metal moments that are too large, or that the real one lacks, and can choose the wrong order."], "structure": {"origin_choice": 2, "cell": {"a": 2.945, "c": 8.723}, "sites": [["V", "2c", 0.25, 0.25, 0.2421], ["Cr", "2c", 0.25, 0.25, 0.583], ["Fe", "2c", 0.25, 0.25, 0.9155]], "relaxed_in": "r²SCAN", "before_relaxation": {"source": "a calculated one from the Alexandria database", "space_group": "P4/nmm", "origin_choice": 2, "cell": {"a": 2.894, "c": 8.576}, "sites": [["V", "2c", 0.25, 0.25, 0.2448], ["Cr", "2c", 0.25, 0.25, 0.5799], ["Fe", "2c", 0.25, 0.25, 0.9162]]}}, "values": {"formation_energy_eV_per_atom": -0.08, "energy_above_hull_meV_per_atom": 0, "cohesive_energy_eV_per_atom": 4.35, "band_gap_eV": 0.0, "states_at_fermi_level_per_eV_per_atom": 0.42, "unenhanced_sommerfeld_coefficient_mJ_per_K2_per_mol_of_atoms": 1.0, "density_g_per_cm3": 6.97, "volume_Å3_per_atom": 12.61, "magnetic_order": "antiferromagnetic", "kind_of_order_is_decided_in_this_method": true, "net_moment_μB_per_formula_unit": 0.0, "dimensions_of_bonding": 3, "is_polar": false, "nearest_neighbours_Å": {"V–Fe": 2.5, "Cr–Cr": 2.54}, "neighbours": {"V": "5 Fe (4 at 2.50 and 1 at 2.85 Å), 5 Cr (4 at 2.58 and 1 at 2.97 Å) and 4 V at 2.94 Å", "Cr": "8 Cr (4 at 2.54 and 4 at 2.94 Å), 5 V (4 at 2.58 and 1 at 2.97 Å) and 1 Fe at 2.90 Å", "Fe": "5 V (4 at 2.50 and 1 at 2.85 Å), 8 Fe (4 at 2.55 and 4 at 2.94 Å) and 1 Cr at 2.90 Å"}, "lowest_mixture_of_other_formulas": [{"formula": "VFe2", "space_group": "I4/mmm", "share_of_atoms": 0.4, "formation_energy_eV_per_atom": -0.127, "structure_is_by_analogy": true}, {"formula": "Cr", "share_of_atoms": 0.333}, {"formula": "V3Fe", "space_group": "P4/mmm", "share_of_atoms": 0.267, "formation_energy_eV_per_atom": -0.085, "structure_is_by_analogy": true}], "energy_above_that_mixture_meV_per_atom": -7}, "run_times": {"relaxation_and_ground_state": ["The learned potential PET-OMat, first guess at the structure, which DFT may not use (6 atoms): 7 s on 4 vCPUs (Intel Xeon).", "r²SCAN single point, 6 runs (6 atoms, spin-polarised): from 17 s (128 k-points) to 3.5 min (432 k-points, light settings) on 4 vCPUs (Intel Xeon), summing to 5.9 min.", "r²SCAN relaxation, 2 runs (6 atoms, 486 k-points, spin-polarised, 7 steps): 24 to 47 s each on 4 vCPUs (Intel Xeon).", "r²SCAN relaxation (12 atoms, 324 k-points, spin-polarised, 7 steps): 23 s on 16 vCPUs (Intel Xeon).", "r²SCAN single point, 51 runs: from 7 s (6 atoms, 432 k-points, light settings) to 33 s (12 atoms, 242 k-points, spin-polarised, light settings) on 4 vCPUs (Intel Xeon), summing to 16 min.", "r²SCAN single point, 9 runs (12 atoms, spin-polarised): from 8 s (216 k-points, light settings) to 15 s (256 k-points, light settings) on 16 vCPUs, summing to 1.8 min.", "r²SCAN single point with band energies (12 atoms, 576 k-points, bands at 169 k-points, spin-polarised): 17 s on 16 vCPUs (AMD EPYC).", "Together these used 2.2 vCPU-hours."]}}